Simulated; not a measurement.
{"formula": "RbK2AgBr4", "space_group": "Cmcm", "property": "Bader charges", "method": {"name": "r²SCAN+rVV10, with Bader's analysis of the density", "program": "our DFT code", "known_error": "In our tests on over 100 crystals, our DFT code's and VASP's mean charges of an element differed by 0.01 e in the median, and by about 0.3 e at most, in perchlorates, where our DFT code's match a calculation with all the electrons."}, "notes": ["Sites are numbered by element in the order of the structure's list, and are given only where an element's atoms differ by 0.05 e or more.", "A Bader charge is not an oxidation state: in a salt it's usually smaller, and in an alloy it also counts how the atoms share the space.", "Our own script averages the atoms' charges, and gives any maximum of the density on a bond between two like atoms of a non-metal or metalloid to those atoms.", "The remaining notes are on the crystal's structure and ground state.", "r²SCAN+rVV10 puts Cu's and Ag's filled d levels too high, so such a compound's gap is typically 1 to 2 eV too narrow, and can close."], "structure": {"cell": {"a": 4.565, "b": 15.24, "c": 15.799}, "sites": [["Rb", "4c", 0, 0.1168, 0.25], ["K", "8f", 0, 0.3682, 0.0554], ["Ag", "4c", 0, 0.8486, 0.25], ["Br", "4a", 0, 0, 0], ["Br", "4c", 0, 0.445, 0.25], ["Br", "8f", 0, 0.2696, 0.6236]], "relaxed_in": "r²SCAN+rVV10", "starting_structure": "a calculated one from the Alexandria database"}, "values": {"mean_charges_e": {"Rb": 0.86, "K": 0.83, "Ag": 0.43, "Br": -0.74}, "charges_of_unlike_sites_e": {"Br1": -0.84, "Br2": -0.65, "Br3": -0.73}, "mean_basin_volumes_Å3": {"Rb": 30.4, "K": 21.1, "Ag": 24.3, "Br": 44.3}}, "ground_state": {"method": "r²SCAN+rVV10", "program": "our DFT code", "energy_above_hull_meV_per_atom": 25, "magnetic_order": "none"}, "run_times": {"this_property": ["Our DFT code, r²SCAN+rVV10 single point with Bader charges (16 atoms, 80 k-points): 8 s on 16 vCPUs (AMD EPYC)."]}}